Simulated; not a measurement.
{"formula": "Cd3Se2S", "space_group": "Cc", "property": "lattice thermal conductivity", "of": {"temperature_K": 600}, "method": {"name": "the phonons' Boltzmann equation with three-phonon, four-phonon and isotope scattering, and wave-like tunnelling between branches, on forces from r²SCAN+rVV10", "program": "The DFT code, phono3py 4.13 and FourPhonon 1.3, with our own scripts for the force constants", "known_error": "In our tests near 300 K, some in PBEsol, crystals that were too anharmonic for this method or had imaginary modes came out at 0.3 to 4 times the measured value."}, "notes": ["Se and S are ordered here on sites with like surroundings, over which a real sample may mix them at random. The conductivity is the ordered model's. Scattering by disorder is left out, so the disordered alloy's may be several times lower, above all where it mixes unlike masses.", "An element's sites are numbered in the order in which the structure lists them.", "Wavevectors q are in the reciprocal axes of the conventional cell.", "The remaining notes are on the crystal's structure and ground state.", "The gap in r²SCAN+rVV10 is typically 20 to 30% too narrow, by our tests."], "caution": "Some of these results are doubtful; see the notes after them.", "values": {"conductivity_W_per_m_K": null}, "structure": {"cell": {"a": 7.366, "b": 12.766, "c": 7.362, "beta": 109.42}, "sites": [["Cd", "4a", 0, 0.0779, 0], ["Cd", "4a", 0.0025, 0.2439, 0.5121], ["Cd", "4a", 0.0154, 0.4163, 0.0131], ["Se", "4a", 0.3802, 0.084, 0.1332], ["Se", "4a", 0.3814, 0.2524, 0.6327], ["S", "4a", 0.3809, 0.4185, 0.1338]], "relaxed_in": "r²SCAN+rVV10", "starting_structure": "a calculated one from the Alexandria database"}, "ground_state": {"method": "r²SCAN+rVV10", "program": "dft", "energy_above_hull_meV_per_atom": 3, "magnetic_order": "none"}, "notes_on_the_results": {"notes": ["The conductivity isn't settled, since in displacements as large as thermal motion's at 600 K the cubic forces are 34.3% of the harmonic ones, and we trust force constants of the lattice at rest only up to 30%. Its phonons' widths are on average 6.1% of their frequencies. The fitted force constants give no imaginary phonon.", "The solution itself came to 1.91 W/(m K), as a mean over directions. That and the figures below may be far off, and count as no values. In our tests, crystals that were too anharmonic mostly came out at 0.4 to 0.9 times their measured conductivities, but CuI at 4 times. The force constants were fitted to the forces in 142 randomly displaced supercells, with Born charges found by perturbation theory with r²SCAN.", "By direction, the solution came to 2.06 W/(m K) along a, 1.74 along b and 1.97 along c, and its principal values are 1.74, 1.90 and 2.08. The lowest lies along b.", "The heat capacity is 1.50 MJ/(m³ K). In displacements as large as classical thermal motion's, the cubic forces are 34% of the harmonic ones. The strongest bonds set that figure, which says little of a loosely held atom. Over all the modes, most of which carry little heat, the phonons' widths are on average 6.1% of their frequencies, and would be 3.2% without four-phonon scattering. Four-phonon collisions make 49% of the scattering of those that carry the heat.", "Half of the heat is carried by phonons below 25 cm⁻¹, and nine tenths below 68, in a spectrum that reaches 286 and whose widest gap runs from 201 to 257. Half is carried by free paths of over 53 nm, in modes that hold 0.60% of the heat capacity. Half is carried by phonons that are faster than 1.8 km/s, and half by those that live longer than 27 ps. These medians follow whichever modes still carry the heat, so more scattering can raise them.", "By frequency, 25% of the heat is carried below 20 cm⁻¹, and from there, in steps of 10 cm⁻¹, the shares are 42, 15, 5, 3, 2, 2, 1 and 1%, with 5% above 100. By branch, counted from the lowest at each wavevector, the first 6 carry 26, 32, 20, 2, 1 and 1%, and the other 30 together 17%.", "These are the 8 modes with the largest shares of the heat on this mesh of 810 wavevectors, each with its number of equivalent wavevectors, its frequency, speed and lifetime, and their joint share: branch 3 at q = (1/9, 0, 0), ×2, 22 cm⁻¹, 4.1 km/s, 83 ps, 4.5%; branch 3 at q = (0, 1/5, 0), ×2, 20 cm⁻¹, 3.8 km/s, 61 ps, 2.9%; branch 3 at q = (0, 0, 1/9), ×2, 22 cm⁻¹, 4.1 km/s, 51 ps, 2.8%; branch 3 at q = (1/9, 0, −1/9), ×2, 22 cm⁻¹, 3.5 km/s, 64 ps, 2.6%; branch 3 at q = (1/9, 1/5, 0), ×4, 28 cm⁻¹, 3.7 km/s, 31 ps, 2.4%; branch 2 at q = (1/9, 1/5, 0), ×4, 15 cm⁻¹, 2.2 km/s, 84 ps, 2.3%; branch 3 at q = (1/9, 1/5, −1/9), ×4, 32 cm⁻¹, 3.9 km/s, 19 ps, 1.6%; branch 2 at q = (0, 1/5, 1/9), ×4, 15 cm⁻¹, 2.2 km/s, 55 ps, 1.6%. The modes nearest Γ also stand for the longer waves that the mesh misses, so their shares, and those of the lowest frequencies, depend on the mesh. The four-phonon rates are sampled at random, so the lifetime and share of a mode that is scattered mostly that way can be far off.", "It would be 173% higher without four-phonon scattering, the same with one isotope of each element, and the same by relaxation times, which treat every collision as resisting the flow. The rise without four-phonon scattering is more than those collisions' share suggests, partly since it rests on modes with little other scattering, which are sampled coarsely. Tunnelling between modes gives 10% of it, or 0.19 W/(m K), which is left out of the shares of the heat above. Our own correction for the longest sound waves, which phono3py's mesh samples poorly, gives 12% of the conductivity. In grains of 100 nm, whose walls scatter every phonon, it is 1.26 W/(m K), or 66% as much. Of the heat in those grains, tunnelling aside, half is carried below 30 cm⁻¹ and nine tenths below 90, and the lowest three branches carry 67%. With the bulk crystal's tunnelling, the conductivity within such a grain is 1.30 W/(m K) along a, 1.20 along b and 1.31 along c. Tunnelling isn't calculated again for the mean values without four-phonon scattering, with one isotope of each element and in grains, but is held at 0.19 W/(m K).", "By the fitted force constants, the lowest optical mode at Γ is 33 cm⁻¹, moving the atoms mostly along b, with 70% of its kinetic energy on Cd (25% on Cd3 and 23% on Cd2) and 26% on Se (14% on Se2 and 13% on Se1); and the lowest mode of the waves that double the cell, at q = (0, 0, 1/2), is 27 cm⁻¹, moving the atoms mostly along a, with 68% of its kinetic energy on Cd (24% on Cd2 and 22% on Cd1) and 27% on Se (14% on Se1 and 13% on Se2). Under 40 cm⁻¹ the fit can be off by tens of cm⁻¹, and can hide a weak instability.", "At 600 K its phonons are strongly damped. Heat then also shifts their frequencies, which is left out, and can change the value by a third or more. This cell is nearly made up of copies of a smaller one, whose branches it folds together, so tunnelling's share isn't settled. In our test, on structures that a learned potential relaxed and with its forces, practically pure MgO, Si and AlN in cells of 16 to 64 atoms got 11 to 25% less conductivity than in their own cells, and up to 22% of it counted as tunnelling, against under 1%.", "A separate calculation of its harmonic spectrum, by frozen waves, found no imaginary mode at its own wavevectors."]}, "run_times": {"this_property": ["Drawing of randomly displaced supercells: 1 s on 4 vCPUs (Intel Xeon).", "r²SCAN+rVV10 single point, 146 runs: from 11 s (36 atoms, 6 k-points) to 59 s (60 atoms, 2×2×2 k-mesh) on 16 vCPUs (AMD EPYC), summing to 69 min.", "r²SCAN DFPT permittivity and Born charges with their ground state (12 atoms, 80 k-points, 6×6×6 k-mesh for the density and further k-points of its own for the field's response): 3.9 min on 16 vCPUs (AMD EPYC).", "phono3py and FourPhonon, phonon Boltzmann transport with three-phonon scattering and randomly sampled four-phonon processes, after a fit of force constants to given forces (12 atoms, 810 three-phonon q-points): 7.7 min on 16 vCPUs (AMD EPYC).", "Together these used 21 vCPU-hours."]}}